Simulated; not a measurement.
{"formula": "HoZnPO", "space_group": "R-3m", "property": "band gap", "method": {"name": "HSE06, without phonons or spin–orbit coupling", "program": "our DFT code", "known_error": "In our tests on six semiconductors with 4f electrons in the core, HSE06's gap was narrower than the measured one, mostly an edge of absorption, by 0.35 eV on average and by up to 0.6."}, "notes": ["Real 4f levels can lie within the gap, and absorb light below it.", "Coordinates of k are in the reciprocal axes of the conventional cell.", "The remaining notes are on the crystal's structure and ground state.", "Ho is calculated as trivalent, with its 4f electrons held in the core, so their moment and levels are left out. Its PAW file is pslibrary's, regenerated with an added f projector that was set by agreement with VASP."], "caution": "The crystal's structure or ground state is in some doubt; see the notes after the results.", "values": {"band_gap_eV": 1.92, "gap_type": "indirect", "valence_top_at": "zone-boundary point k = (0, 0, 1.5)", "conduction_bottom_at": "Γ", "least_direct_gap_eV": 1.97, "least_direct_gap_at": "Γ"}, "structure": {"cell": {"a": 3.855, "c": 30.129}, "sites": [["Ho", "6c", 0, 0, 0.1205], ["Zn", "6c", 0, 0, 0.3037], ["P", "6c", 0, 0, 0.3882], ["O", "6c", 0, 0, 0.1944]], "relaxed_in": "r²SCAN", "starting_structure": "a calculated one, made by putting other elements into a structure from the Materials Project or the Crystallography Open Database and relaxing it with the learned potential PET-OMat"}, "ground_state": {"method": "r²SCAN", "program": "our DFT code", "energy_above_hull_meV_per_atom": 0, "band_gap_eV": 1.46, "magnetic_order_without_4f_moments": "none"}, "notes_on_the_results": {"notes": ["The remaining notes are on the crystal's structure and ground state.", "Learned potentials relaxed some other structures of this formula and put them higher, and DFT didn't calculate them, so one may still be lower."]}, "run_times": {"this_property": ["Our DFT code, HSE06 single point with band energies (8 atoms, 121 k-points, bands at 3 k-points): 32 s on 16 vCPUs (Intel Xeon 6975P-C)."]}}